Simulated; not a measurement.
{"formula": "CsNa8B21O36", "space_group": "I-4", "property": "point defect", "of": {"defect": "O vacancy", "site": ["O", "8g", 0.1034, 0.7909, 0.9629]}, "method": {"name": "DD-RSH-CAM supercell at one k-point, with the atoms held where r²SCAN left them after a search in PBEsol, and corrected for its size", "program": "VASP 6.6.1, with our DFT code for the band gap and the permittivities, and pydefect 0.10.1 for the correction", "known_error": "Seven anion vacancies' levels were 0.2 eV from measured ones on average."}, "notes": ["In our tests on nine oxides of Zn, Cd or main-group metals, DD-RSH-CAM's gap was always wider than the measured one, by 0.7 eV on average. So this gap may be too wide, and levels may lie nearer one edge or both than is given.", "The remaining notes are on the crystal's structure and ground state.", "The gap in r²SCAN is typically 20 to 30% too narrow, by our tests."], "caution": "Some of these results are doubtful; see the notes after them.", "values": {"host_band_gap_eV": 9.65, "stable_charges": [2, 0], "further_charges_may_be_stable": true, "transition_levels": [{"charges": "+2/0", "above_valence_band_eV": 6.33, "below_conduction_band_eV": 3.31}]}, "structure": {"cell": {"a": 15.045, "c": 6.599}, "sites": [["Cs", "2a", 0, 0, 0], ["Na", "8g", 0.1025, 0.3925, 0.9528], ["Na", "8g", 0.1734, 0.2119, 0.262], ["B", "2c", 0, 0.5, 0.25], ["B", "8g", 0.0177, 0.7851, 0.4811], ["B", "8g", 0.0463, 0.7374, 0.8413], ["B", "8g", 0.0878, 0.6135, 0.0722], ["B", "8g", 0.1044, 0.2131, 0.7226], ["B", "8g", 0.1182, 0.7688, 0.1728], ["O", "8g", 0.0258, 0.4225, 0.3735], ["O", "8g", 0.0414, 0.8021, 0.2892], ["O", "8g", 0.0501, 0.2436, 0.8709], ["O", "8g", 0.0559, 0.6407, 0.8878], ["O", "8g", 0.0708, 0.1952, 0.5305], ["O", "8g", 0.0722, 0.7503, 0.626], ["O", "8g", 0.1034, 0.7909, 0.9629], ["O", "8g", 0.1286, 0.6708, 0.2031], ["O", "8g", 0.193, 0.2024, 0.7541]], "relaxed_in": "r²SCAN", "starting_structure": "a calculated one from the Open Quantum Materials Database"}, "ground_state": {"method": "r²SCAN", "program": "our DFT code", "energy_above_hull_meV_per_atom": 0, "magnetic_order": "none"}, "notes_on_the_results": {"notes": ["Charges from +2 to 0 were calculated, in a supercell of 132 atoms whose images lie 11.1 Å apart. There, at one mean-value k-point, away from Γ, VASP relaxed nine defect structures with PBEsol, and then, with r²SCAN, the best at each charge that the defect held. A relaxation stops, often at its first step in the second functional, once it is predicted to gain under 4 meV more in the first or 8 meV in the second, and that gain is counted. One that runs out of steps may have up to 50 meV left. The size correction (after Kumagai and Oba) uses a static permittivity of 7.7 to 8.4 by axis. Of three sites it is on the one that is lowest at a charge of +2, by 1.53 and 2.29 eV in PBEsol. Its other charges were started only there, and on another site its levels may differ. Of the nine sites that O has, only three were calculated.", "VASP then ran DD-RSH-CAM on three of the defect's structures and on the perfect cell, with the atoms held. Those are the states that were stable in r²SCAN or might become so, and the hybrid hasn't tested any other charge. The valence-band top is the perfect cell's highest level, moved by r²SCAN's step from its k-point to the true top, and the gap of 9.6 eV is DD-RSH-CAM's by our DFT code. DD-RSH-CAM's share of exact exchange falls from 100% at short range to 43% at long range, which is the inverse of the crystal's electronic permittivity, and is half way between at 0.3 Å.", "As the Fermi level rises through the gap, the defect's charge goes from +2 to 0. (+2/0) lies 6.33 eV above the valence-band top and 3.31 eV below the conduction-band bottom. It takes more than one electron at once (negative U), and there the charge +1 lies 0.54 eV higher. No negative state was found to be stable in the gap.", "Counting from the valence-band top, the study from r²SCAN's energies, in HSE06's gap of 6.6 eV, has (+2/0) at 3.84 eV. That puts (+2/0) 2.71 eV below HSE06's conduction-band bottom.", "At a charge of +2, its 2 nearest B (at first 1.43 Å away) move about 0.55 Å outwards. At a charge of 0, its 2 nearest B (at first 1.43 Å away) move about 0.2 Å inwards.", "At a charge of +2, DD-RSH-CAM leaves a force of 1.0 eV/Å, net of any in the perfect cell, on an atom, so that state might gain up to some tenths of an eV by relaxing.", "No run was made at a negative charge, since the search stops where PBEsol shows no level of the defect's own for more electrons, so such a state isn't ruled out."]}, "run_times": {"this_property": ["Our DFT code, r²SCAN DFPT permittivity and Born charges with their ground state (66 atoms, 24 k-points, further k-points of its own for the field's response): 57 s on 16 vCPUs (Intel Xeon).", "Our DFT code, RPA@r²SCAN dielectric matrix at one q-point with its ground state (66 atoms, 3 k-points, 3,115 empty bands, 100 eV screening cutoff): 12 min on 16 vCPUs (Intel Xeon).", "Our DFT code, DD-RSH-CAM single point (66 atoms, 3×3×3 k-mesh): 7.4 min on 32 vCPUs (Intel Xeon).", "Our DFT code, r²SCAN single point (66 atoms, 24 k-points): 8 s on 16 vCPUs (AMD EPYC).", "Our DFT code, HSE06 single point (66 atoms, 3×3×3 k-mesh): 4.5 min on 32 vCPUs (Intel Xeon).", "Our DFT code, r²SCAN single point with band energies (66 atoms, 24 k-points, bands at 4 k-points): 14 s on 16 vCPUs (AMD EPYC).", "Our DFT code, r²SCAN DFPT Γ-point phonons, permittivity and Born charges with their ground state (66 atoms, 24 k-points): 1.9 h on 16 vCPUs (AMD EPYC).", "pydefect, finite-size charge corrections, 10 runs: 2 to 4 s each on 4 vCPUs, summing to 26 s.", "Its runs, timed or not, include those on the perfect crystal, and the semilocal search for the defect's structures."]}}